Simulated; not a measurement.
{"formula": "LiSr3Be3(BO3)3F4", "space_group": "R3m", "property": "dielectric response", "method": {"name": "r²SCAN perturbation theory, at 0 K", "program": "dft", "known_error": "In our tests against measurements, in r²SCAN, electronic permittivities of main-group and closed-shell compounds were typically 4% too high (65 crystals), and static ones under 20 were 4% off (85, mostly measured at room temperature)."}, "notes": ["The indices and the reflectance, at normal incidence, hold well below the gap and above the vibrations, and the polarisability is by Clausius and Mossotti's relation. A single permittivity is a mean over directions, and the single index and the reflectance follow from the mean electronic permittivity. The principal indices are listed lowest first, and the birefringence is their spread.", "Tensors have x along a and y in the plane of a and b, and a Born tensor is that of the atom at its site's listed position, with a row for each direction of the field. An element's sites are numbered in the structure's order.", "The listed frequencies are harmonic, at Γ and transverse, with each degenerate set given once. Stability away from Γ wasn't calculated.", "The static permittivity is for a cell that keeps its shape, so it leaves out any part from a piezoelectric strain.", "The remaining notes are on the crystal's structure and ground state.", "The gap in r²SCAN is typically 20 to 30% too narrow, by our tests."], "values": {"static_permittivity": 7.45, "electronic_permittivity": 2.5, "ionic_permittivity": 4.95, "refractive_index": 1.58, "principal_refractive_indices": [1.543, 1.599, 1.599], "birefringence": 0.056, "reflectance_below_the_gap": 0.051, "electronic_polarisability_Å3_per_formula_unit": 20.9, "static_permittivity_tensor": [[7.84, 0, 0], [0, 7.84, 0], [0, 0, 6.67]], "electronic_permittivity_tensor": [[2.56, 0, 0], [0, 2.56, 0], [0, 0, 2.38]], "born_charges_e": [{"site": "Li", "mean": 1.09, "tensor": [[1.08, 0, 0], [0, 1.08, 0], [0, 0, 1.11]]}, {"site": "Sr", "mean": 2.46, "tensor": [[2.41, 0.12, 0.13], [0.12, 2.55, -0.07], [0.06, -0.03, 2.41]]}, {"site": "Be", "mean": 1.83, "tensor": [[1.7, 0.2, -0.2], [0.2, 1.92, 0.12], [-0.02, 0.01, 1.88]]}, {"site": "B", "mean": 1.96, "tensor": [[2.52, 0.11, -0.48], [0.11, 2.64, 0.28], [-0.46, 0.26, 0.71]]}, {"site": "O1", "mean": -1.68, "tensor": [[-1.85, 0.23, 0.35], [0.23, -1.59, -0.2], [0.23, -0.13, -1.61]]}, {"site": "O2", "mean": -1.67, "tensor": [[-2.03, -0.55, 0.05], [-0.49, -1.82, 0.22], [0.04, 0.26, -1.17]]}, {"site": "F1", "mean": -1.16, "tensor": [[-1.41, 0, 0], [0, -1.41, 0], [0, 0, -0.66]]}, {"site": "F2", "mean": -1.2, "tensor": [[-1.19, -0.01, 0.12], [-0.01, -1.21, -0.07], [0.1, -0.06, -1.19]]}], "infrared_active_frequencies_cm-1": [99, 117, 118, 140, 155, 158, 202, 206, 221, 221, 247, 269, 305, 322, 331, 390, 402, 429, 469, 485, 499, 560, 572, 611, 684, 730, 758, 780, 834, 853, 862, 991, 1031, 1267, 1274, 1343], "permittivity_that_each_adds": [0.68, 0.01, 0.26, 0.86, 0.54, 0.64, 0.08, 0.04, 0.24, 0.04, 0.18, 0.03, 0.0, 0.07, 0.15, 0.03, 0.04, 0.05, 0.0, 0.09, 0.09, 0.01, 0.06, 0.0, 0.19, 0.0, 0.01, 0.06, 0.01, 0.16, 0.05, 0.0, 0.03, 0.21, 0.0, 0.03], "other_optical_frequencies_cm-1": [51, 161, 178, 225, 373, 508, 867, 1308], "highest_polar_longitudinal_frequency_cm-1": 1386}, "structure": {"cell": {"a": 10.45, "c": 8.321}, "sites": [["Li", "3a", 0, 0, -0.0008], ["Sr", "9b", 0.1329, 0.8671, 0.7229], ["Be", "9b", 0.2427, 0.7573, 0.0248], ["B", "9b", 0.1569, 0.8431, 0.2509], ["O", "9b", 0.2315, 0.7685, 0.2139], ["O", "18c", 0.0066, 0.2449, 0.2705], ["F", "3a", 0, 0, 0.3261], ["F", "9b", 0.2449, 0.7551, 0.562]], "relaxed_in": "r²SCAN", "starting_structure": "a calculated one from the Materials Cloud three-dimensional crystals database, as copied in the data set Massive Atomic Diversity"}, "ground_state": {"method": "r²SCAN", "program": "dft", "energy_above_hull_meV_per_atom": 50, "magnetic_order": "none"}, "notes_on_the_results": {"notes": ["Of the 4.95 that the ions add to the mean permittivity, 0.86 comes from the vibration at 140 cm⁻¹ (kinetic energy 68% Sr and 23% O), 0.68 from that at 99 cm⁻¹ (51% Sr, 20% O and 17% F) and 0.64 from that at 158 cm⁻¹ (67% Sr and 20% O). The polar vibrations' mean frequency, weighted by what each adds and taken over inverse squares, is 158 cm⁻¹.", "The lowest optical vibration's kinetic energy is 52% Sr and 45% O, and the highest one's 70% B and 30% O."]}, "run_times": {"this_property": ["r²SCAN DFPT Γ-point phonons, permittivity and Born charges with their ground state (23 atoms, 54 k-points, further k-points of its own for the field's response): 47 s on 16 vCPUs (AMD EPYC)."]}}